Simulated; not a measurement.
{"formula": "Ca3Se2S", "space_group": "Immm", "property": "refractive index and optical absorption", "method": {"name": "r²SCAN+rVV10 by independent particles, moved to HSE06's gap, without excitons, local fields, phonons or spin–orbit coupling", "program": "dft", "known_error": "In our tests on 54 crystals with direct gaps over 1.2 eV, it missed the refractive index measured below the gap by 3% on average, while Abbe numbers were about a quarter too high, and absorption near the edge was often only half the measured."}, "notes": ["The onsets share the error of HSE06's gap. In our tests on 150 semiconductors to which it gave 1 to 4 eV, HSE06 missed the measured gap by 0.3 eV on average, and was up to about 1 eV too narrow in ionic ones.", "Coordinates of k are in the reciprocal axes of the conventional cell.", "The remaining notes are on the crystal's structure and ground state.", "The gap in r²SCAN+rVV10 is typically 20 to 30% too narrow, by our tests."], "caution": "Some of these results are doubtful; see the notes after them.", "values": {"refractive_index_at_long_wavelengths": 2.21, "electronic_permittivity": 4.9, "refractive_index_at_589_nm": 2.31, "birefringence_at_long_wavelengths": 0.002, "birefringence_at_589_nm": 0.002, "abbe_number": 17, "onset_of_direct_absorption_at_1_per_μm_eV": 3.9, "onset_above_band_gap_eV": 0.88, "onset_of_direct_absorption_at_10_per_μm_eV": 4.08, "direct_absorption_at_589_nm_per_μm": 0, "efficiency_of_an_ideal_solar_cell_0.5_μm_thick_by_direct_absorption_percent": 0.1}, "structure": {"cell": {"a": 4.118, "b": 5.836, "c": 12.373}, "sites": [["Ca", "2a", 0, 0, 0], ["Ca", "4i", 0, 0, 0.3394], ["Se", "4j", 0.5, 0, 0.1677], ["S", "2d", 0.5, 0, 0.5]], "relaxed_in": "r²SCAN+rVV10", "starting_structure": "a calculated one from the Alexandria database"}, "ground_state": {"method": "r²SCAN+rVV10", "program": "dft", "energy_above_hull_meV_per_atom": 8, "magnetic_order": "none"}, "notes_on_the_results": {"notes": ["Every transition is moved up by 0.57 eV, which makes the least direct gap 3.73 eV, as in HSE06. The band gap in HSE06 is 3.03 eV, and without phonons nothing is absorbed between the two.", "The transition across r²SCAN+rVV10's least direct gap, at a point near k = (0, 0, 0.89), is weak: its Kane energy 2|p|²/m is 0.16 eV, as a mean over polarisations (0.47 along a, 0.00 along b and 0.00 along c). That is summed over the 2 transitions within about 0.03 eV of the lowest. The first transition at that point whose mean Kane energy is 1 eV or more lies 0.19 eV higher.", "Some polarisation reaches 1 per μm at 3.84 eV, and at 4.01 eV all of them do, a spread of 0.17 eV. By axis, it is first reached at 3.84 eV along a, 4.01 eV along b and 3.97 eV along c.", "Up to 11 eV, the mean ε₂, smoothed, has a peak of 7.8 at 6.9 eV.", "Sunlight (AM1.5G) offers 1.7 mA/cm² above the band gap of 3.03 eV, of which a film 500 nm thick on a mirror, with no reflection at its front, absorbs 0.1 by direct transitions. With only the radiative loss of a perfect absorber with that gap, a film's efficiency would be 0.1%. With so indirect a gap a real film also absorbs with a phonon's help, as silicon does, and could be far more efficient.", "Spin–orbit coupling, which is left out, narrows the band gap by 0.09 eV, and may move the onsets by as much."]}, "run_times": {"this_property": ["HSE06 single point with band energies (6 atoms, 72 k-points, bands at 2 k-points): 19 s on 16 vCPUs (AMD EPYC).", "r²SCAN+rVV10 single point with independent-particle optics, 2 runs (6 atoms, 120 k-points): 13 s (1 k-point for the optics, 28 empty bands) and 2.4 min (43 empty bands) on 4 vCPUs (AMD EPYC).", "Together these used 15 vCPU-minutes."]}}